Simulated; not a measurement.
{"formula": "Zr5Ni2Ir", "space_group": "I4/mcm", "property": "orbital make-up of the electronic states", "method": {"name": "r²SCAN, with Löwdin's projections of the states", "program": "our DFT code", "known_error": "In our tests on 61 crystals, our DFT code and VASP agreed within 0.05 eV on a centre and 1 point on a share nine times in ten, but another choice of orbitals often changes a share by 10 to 60% of itself, and typically moves a centre by 0.1 eV, or by 0.3 for an early metal's d and 0.7 for a metal's p."}, "notes": ["Our DFT code projects the states on free atoms' orbitals, made orthogonal by Löwdin's method, and our own script averages over energy, so counts and shares are approximate.", "A shell's centre is the mean energy of the middle 80% of its filled states, over all its element's atoms, and its marks are the means around their 10% and 90% points. Its count includes its share of the bonds, so a formally empty shell has one too.", "Energies are from the Fermi level, and states are counted down to −12 eV, or −17 for Zr 4d. A shell may have gaps between its marks, so its centre is a mean and needn't be a level. Weight in a distant band can pull a mark far out, and the centre too.", "Densities of states are of both spins, and are converged to about 5%, except beside narrow peaks and in dips. Those at the Fermi level are averaged over about 0.1 eV, so beside a steep edge they take in its tail.", "The rest of the states lies in shells that aren't named, such as most elements' outer s, or in no orbital, as between the atoms. Most metals' empty p shells aren't projected on, so their neighbours' counts and shares take in part of that weight.", "These states are calculated without spin–orbit coupling, which would split Ir 5d."], "values": {"filled_shells": {"Zr 4d": {"electrons_per_atom": 3.1, "centre_eV": -2.03, "lower_mark_eV": -4.1, "upper_mark_eV": -0.3}, "Ni 3d": {"electrons_per_atom": 8.8, "centre_eV": -2.36, "lower_mark_eV": -3.3, "upper_mark_eV": -1.2}, "Ir 5d": {"electrons_per_atom": 7.9, "centre_eV": -3.47, "lower_mark_eV": -4.1, "upper_mark_eV": -2.2}}, "states_at_the_fermi_level_per_eV_per_atom": 1.06, "mean_states_per_eV_per_atom_in_ranges_from_the_fermi_level": {"−1.5 to 0 eV": 0.93, "−0.3 to 0 eV": 1.11, "0 to 0.3 eV": 0.91, "0 to 1.5 eV": 1.02}, "shares_at_the_fermi_level_percent": {"Zr 4d": 67, "Ni 3d": 17, "Ir 5d": 4, "the rest": 12}, "states_at_the_fermi_level_per_eV_per_atom_of_its_element": {"Zr 4d": 1.14, "Ni 3d": 0.71, "Ir 5d": 0.33}}, "structure": {"cell": {"a": 6.542, "c": 13.947}, "sites": [["Zr", "4c", 0, 0, 0], ["Zr", "16l", 0.1707, 0.6707, 0.1496], ["Ni", "8h", 0.372, 0.872, 0], ["Ir", "4a", 0, 0, 0.25]], "relaxed_in": "r²SCAN", "starting_structure": "a calculated one from the Alexandria database"}, "ground_state": {"method": "r²SCAN", "program": "our DFT code", "energy_above_hull_meV_per_atom": 33, "magnetic_order": "none"}, "notes_on_the_results": {"notes": ["Within 1.5 eV of the Fermi level the density of states, per eV and atom and averaged over about 0.1 eV, is highest (1.20) at +1.20 eV. Within 1.5 eV of the Fermi level it is lowest (0.55) at −1.20 eV."]}, "run_times": {"this_property": ["Our DFT code, r²SCAN single point with density of states (16 atoms, 6×6×6 k-mesh, 11×11×11 k-mesh for the density of states): 34 s on 16 vCPUs (AMD EPYC)."]}}